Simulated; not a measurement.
{"film": "amorphous In–Ga–Zn oxide (In:Ga:Zn = 2:1:1)", "defect": "one added H", "method": "Plane-wave PAW DFT in VASP 6.6.1, with the potentials In_d, Ga_d_GW, Zn, O and H, at 450 eV, in a periodic amorphous cell of about 72 metal atoms, made self-consistent at the one k-point (¼, ¼, ¼). Each run begins with a rough one in PBEsol, which in a charged cell gives a BRMIX warning, as it starts from neutral atoms. Every run is a single point at a structure that r²SCAN relaxed in our DFT code, in a cell that a learned potential had quenched. A defect's structure is a minimum from a search about one site. It needn't be the lowest there, nor its charge the stable one. The cell has one defect for about 100 O, and a uniform background cancels any charge. Its O are matched to the perfect film's by the least movement, which also names any vacant site, and a distance from the defect is from the nearest of that site and its H. r²SCAN and LAK are meta-GGAs, and HSE06 is a screened hybrid. A shift is a core electron's binding energy, as XPS sees it, less its element's mean in the perfect cell. An initial-state shift has no hole, and is that of the depth of r²SCAN's 1s level, for the metals too. A shift with the hole comes from the cost in total energy of taking an electron from one atom's O 1s, In 3d, Ga 2p or Zn 2p shell and out of the cell, while the valence electrons relax, without spin, and the atoms and the other core electrons are held. That cost less the 1s level's depth is set against its mean over eight O, or two atoms of that metal, drawn at random from the perfect cell, and the difference is added to the initial-state shift. A defect's cell is aligned with the perfect one on the levels of the half of the atoms that lie furthest from the defect. The atoms described are any hydroxyl's O, the nearest metal to any H on metal and, where electrons are trapped, the nearby metal or pair of metals whose spheres gain most s electrons in r²SCAN. Beside an H, those must also match the metals that hold the electrons in our DFT code. If that leaves no O or no metal, the most changed one is added, which is that within 4 Å whose 1s level the defect moves most, up or down. In, Ga and Zn count as bonded to O within 2.65, 2.35 and 2.5 Å, and to H within 2.45, 2.2 and 2.25, and H to O within 1.3.", "film's_making": "The film is modelled by 8 cubic, periodic and stoichiometric cells of 171 atoms, with no surface and no hydrogen of their own. A learned potential cooled each from a melt, at 10 K/ps from 1,900 to 700 K, at no pressure. r²SCAN relaxed the cells to zero pressure, though a cube keeps a shear stress of about 1 GPa, and aged them: it put a vacancy (neutral, and +2) or a proton at each O, or a hydride beside each metal atom, relaxed, undid that and relaxed again, and kept any form that was over 0.04 eV lower with no O–O or metal–metal bond. A wider search can still find lower ones. A sputtered or ALD film isn't made so, and its structure may differ.", "known_errors": "An initial-state shift can have the wrong sign beside a defect: in our first 450 or so defects, r²SCAN's hole added 0.4 to 1.0 eV at a hydroxyl, and took 0.3 to 1.0 eV from a metal with trapped electrons, 0.2 ± 0.1 from a hydride's metal and 0.1 ± 0.2 from an O beside a vacancy. Beside a charged defect that was alone, with no free carriers, the shifts would be roughly 0.2 eV higher for each positive charge and lower for each negative one, which can be 100% of them, and that isn't added. The few drawn atoms leave the zero of the shifts with a hole unsure by about 0.04 eV, or 8% of a shift of 0.5 eV. In five defects' cells, a cutoff of 600 eV or four k-points moved r²SCAN's shifts by at most 0.01 eV, or 2% of their mean size. Between gases, such shifts were within about 5% of those of PySCF with all electrons, though each metal had only two or three gases. No larger cell was tried, and no second code has repeated a film.", "lab_check": "Against hydroxyls' measured O 1s shifts in eight crystalline hydroxides and oxyhydroxides, r²SCAN's were 14% (0.16 eV) off on average, mostly too small, which passes our bar of 25%. LAK's and HSE06's were 12% off. In amorphous InGaZnO₄, ZnGa₂O₄ and ZnAl₂O₄, seven separations of O 1s from a metal's line, less the same in that metal's own oxide, were 92% (0.23 eV) off in r²SCAN, which misses that bar, though the sources themselves scatter by 0.1 to 0.3 eV. The shifts of metal–metal bonds in GaSe and InSe had the right sign and were 33% too small, but are too few for a test. No shift at a vacancy or a hydride was checked.", "series": "XPS shifts: added H atoms in amorphous In–Ga–Zn oxide (In:Ga:Zn = 2:1:1)", "cell": {"name": "cell 5, site 92", "atoms_with_no_defect": "In36 Ga18 Zn18 O99", "side_Å": 13.19, "film's_density_g/cm³": 6.1}, "charge": "+1", "hydrogen_is": "a hydroxyl", "atoms_within_4_Å_of_the_defect_or_described_below,_by_their_numbers_in_this_cell,_xyz_in_Å": "H 171: 0.00 0.00 0.00; O 89: -0.14 0.79 -0.60; O 110: 0.06 -1.44 1.03; In 31: -0.07 -0.28 -2.41; O 168: 2.42 0.36 0.45; In 30: -1.48 1.94 0.66; O 92: -1.60 -1.53 -1.27; Ga 45: 1.88 -1.32 1.13; In 23: 1.63 2.19 -0.43; O 169: 1.68 -1.26 -1.89; O 115: 0.45 2.56 1.32; In 9: -1.26 -0.82 2.58; O 119: -3.11 0.87 -0.24; O 165: -1.83 1.20 2.51; In 12: -1.19 -3.22 0.26; Ga 41: -3.32 -0.74 -1.00; Ga 46: 1.01 1.95 2.92; O 167: 0.37 0.30 3.64; O 99: 0.41 1.40 -3.49; Ga 43: 1.82 -3.03 -1.49; O 116: 2.68 -2.74 0.14; In 19: 3.59 -0.40 -1.32; O 134: 2.95 1.52 -1.97; O 100: -2.31 -2.54 1.91", "atoms": [{"line": "O 1s of atom 89", "is": "a hydroxyl's O", "neighbours_(and_how_many_O_each_metal_has)": "In at 2.10 Å (5 O), In at 2.17 Å (5 O), In at 2.27 Å (6 O); H at 0.997 Å", "from_the_defect_Å": 1.0, "in_the_perfect_film": "In at 2.00 Å (5 O), In at 2.05 Å (5 O), In at 2.11 Å (6 O)", "moved_from_there_Å": 0.65, "initial-state_shift_in_r²SCAN_eV": 1.19, "of_which_the_change_from_the_perfect_film_eV": 1.7, "shift_with_the_hole_eV": {"r²SCAN": 1.8, "LAK": 1.94, "HSE06": 1.84}}, {"line": "In 3d of atom 30", "is": "the most changed metal within 4 Å", "neighbours": "O at 2.02, 2.02, 2.13, 2.15 and 2.17 Å; nearest metal Zn at 3.08 Å", "from_the_defect_Å": 2.52, "in_the_perfect_film": "O at 2.05, 2.05, 2.06, 2.15 and 2.15 Å; nearest metal Zn at 3.07 Å", "moved_from_there_Å": 0.15, "initial-state_shift_in_r²SCAN_eV": -0.19, "of_which_the_change_from_the_perfect_film_eV": 0.46, "shift_with_the_hole_eV": {"r²SCAN": -0.13, "LAK": -0.17, "HSE06": -0.11}}], "other_atoms_within_4_Å": {"columns": "the atom (and its neighbours), its distance from the defect in Å, its initial-state shift in r²SCAN, and the change in that from the perfect film, in eV", "rows": ["O 110 (In2Ga) 1.78 0.34 0.34", "In 31 (5 O) 2.43 0.17 0.38", "O 168 (In3Ga) 2.49 0.30 0.10", "O 92 (In3Ga) 2.55 0.52 0.09", "Ga 45 (4 O) 2.56 0.29 0.10", "In 23 (6 O) 2.76 -0.03 0.38", "O 169 (In2Ga) 2.82 -0.02 0.06", "O 115 (In2Ga) 2.92 -0.15 0.21", "In 9 (6 O) 2.99 0.18 0.08", "O 119 (InGaZn) 3.24 -0.19 0.08", "O 165 (In2Zn) 3.33 -0.20 0.02", "In 12 (6 O) 3.44 -0.04 0.21", "Ga 41 (4 O) 3.54 -0.20 0.01", "Ga 46 (4 O) 3.66 0.23 0.08", "O 167 (In2GaZn) 3.67 0.48 0.07", "O 99 (InGaZn) 3.78 -0.06 0.42", "Ga 43 (4 O) 3.83 0.30 0.06", "O 116 (InGa2) 3.84 0.85 0.07", "In 19 (5 O) 3.85 0.25 0.09", "O 134 (In2Ga) 3.86 0.12 0.13", "O 100 (In4) 3.93 0.03 0.09"]}, "initial-state_shifts_in_r²SCAN_of_the_cell's_98_O_other_than_a_hydroxyl's": {"mean_change_from_the_perfect_film_of_the_12_within_4_Å_eV": 0.14, "greatest_eV": {"here": 0.85, "at_the_same_sites_in_the_perfect_film": 0.77}, "number_over_+0.8_eV": {"here": 1, "at_the_same_sites_in_the_perfect_film": 0}}, "rough_addition_to_the_shifts_beside_the_defect_if_it_were_alone,_with_no_background_or_free_carriers,_as_a_point_charge_in_the_film's_calculated_static_permittivity_eV": 0.18, "mean_seconds_for_one_hole_on_16_vCPUs,_with_the_last_two_starting_from_r²SCAN's_orbitals": {"the start in PBEsol": 282, "r²SCAN": 358, "LAK": 532, "HSE06": 2488}, "run_times": ["r²SCAN ground state, with core levels and field gradients, in VASP, 2 runs (171 to 172 atoms): 755 to 950 s each on 16 vCPUs (AMD EPYC).", "single points with a core hole in r²SCAN, then LAK, then HSE06, in VASP, 2 runs (172 atoms): 3,655 to 3,670 s each on 16 vCPUs (Intel Xeon).", "LAK ground state, with core levels and field gradients, in VASP (172 atoms): 1,151 s on 16 vCPUs (AMD EPYC).", "HSE06 ground state, with core levels and field gradients, in VASP (172 atoms): 3,879 s on 16 vCPUs (AMD EPYC)."]}